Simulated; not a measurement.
{"formula": "MgRhPdGe", "space_group": "F-43m", "property": "plasma frequency and Fermi velocity", "method": {"name": "r²SCAN", "program": "The DFT code and BoltzTraP2 26.3.1", "known_error": "In our tests on 28 metals, its plasma frequencies missed the measured ones by 13% in the median and were mostly too high, most of all in the magnets Fe and FeSn, at 1.7 and 2.6 times the measured."}, "notes": ["BoltzTraP2 interpolated the bands from 120 irreducible k-points. The sums over the Fermi surface are at 300 K, without spin–orbit coupling. The plasma frequency is Drude's, unscreened. All electrons are taken to have one mean free path λ, which isn't calculated. Correlations that make electrons heavier are left out."], "structure": {"cell": {"a": 6.141}, "sites": [["Mg", "4a", 0, 0, 0], ["Rh", "4c", 0.25, 0.25, 0.25], ["Pd", "4d", 0.75, 0.75, 0.75], ["Ge", "4b", 0.5, 0.5, 0.5]], "relaxed_in": "r²SCAN", "starting_structure": "a calculated one from the Alexandria database"}, "values": {"plasma_frequency_eV": 5.74, "rms_fermi_velocity_1e5_m_per_s": 5.33, "resistivity_times_mean_free_path_1e-16_ohm_m2": 8.64}, "ground_state": {"method": "r²SCAN", "program": "dft", "energy_above_hull_meV_per_atom": 104, "magnetic_order": "none"}, "notes_on_the_results": {"notes": ["On their own k-mesh, these sums have 0.64 states per eV and atom at the Fermi level."]}, "run_times": {"this_property": ["r²SCAN single point with band energies, 3 runs (4 atoms, 9×9×9 k-mesh): from 16 s (bands at 320 k-points) to 42 s (bands at 120 k-points) on 4 vCPUs, summing to 90 s.", "BoltzTraP2, band interpolation and Boltzmann transport, 2 runs (4 atoms, 3 bands): 11 s (120 irreducible k-points) and 12 s (56 irreducible k-points) on 4 vCPUs (AMD EPYC).", "Together these used 7.5 vCPU-minutes."]}}